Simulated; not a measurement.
{"formula": "C4H13Cl2N5O2", "space_group": "C2/c", "property": "band gap", "method": {"name": "HSE06, without phonons or spin–orbit coupling, but for the values that name the coupling", "program": "dft", "known_error": "In our tests on crystals of molecules or rare-gas atoms, HSE06's gap was 2 to 4.6 eV narrower than our G₀W₀'s and 3.8 narrower than one measured band gap, though 0.3 above one edge of absorption."}, "notes": ["Coordinates of k are in the reciprocal axes of the conventional cell."], "values": {"band_gap_eV": 4.78, "gap_type": "indirect", "valence_top_at": "zone-boundary point k = (1, 0, 0)", "conduction_bottom_at": "zone-boundary point k = (0.5, 0.5, −0.5)", "least_direct_gap_eV": 4.88, "least_direct_gap_at": "Γ", "band_gap_with_spin_orbit_eV": 4.78}, "structure": {"cell": {"a": 13.697, "b": 8.398, "c": 9.258, "beta": 109.71}, "sites": [["C", "4e", 0, 0.0106, 0.25], ["C", "4e", 0, 0.6804, 0.25], ["C", "8f", 0.0596, 0.2351, 0.8785], ["H", "4e", 0, 0.5519, 0.25], ["H", "8f", 0.0463, 0.2299, 0.3434], ["H", "8f", 0.1058, 0.0112, 0.9693], ["H", "8f", 0.1252, 0.4211, 0.0183], ["H", "8f", 0.1648, 0.2316, 0.0949], ["H", "8f", 0.1594, 0.2955, 0.5712], ["H", "8f", 0.183, 0.3807, 0.4371], ["O", "8f", 0.1275, 0.3606, 0.4802], ["N", "4e", 0, 0.1664, 0.25], ["N", "8f", 0.0561, 0.0715, 0.8751], ["N", "8f", 0.1196, 0.3002, 0.0082], ["Cl", "8f", 0.2154, 0.053, 0.6773]], "relaxed_in": "r²SCAN+rVV10", "starting_structure": "a measured one from the Crystallography Open Database"}, "ground_state": {"method": "r²SCAN+rVV10", "program": "dft", "energy_above_hull_meV_per_atom": 75, "band_gap_eV": 3.97, "magnetic_order": "none"}, "notes_on_the_results": {"notes": ["Spin–orbit coupling doesn't change the gap in r²SCAN on this structure, and so is taken not to change HSE06's.", "The remaining notes are on the crystal's structure and ground state.", "Its volume ends 5% smaller than in the measured structure from which it began. The calculation leaves out thermal and zero-point expansion."]}, "run_times": {"this_property": ["HSE06 single point with band energies (52 atoms, 15 k-points, bands at 5 k-points): 23 s on 16 vCPUs (AMD EPYC).", "r²SCAN single point, 2 runs (52 atoms): 6 s (24 k-points) and 11 s (72 k-points) on 16 vCPUs (AMD EPYC).", "r²SCAN single point with band energies, 3 runs (52 atoms, 24 k-points): from 7 s (bands at 8 k-points) to 16 s (bands at 59 k-points) on 16 vCPUs (AMD EPYC), summing to 33 s.", "r²SCAN+SOC single point with band energies (52 atoms, 24 k-points, with a search for the band edges over many further k-points): 19 s on 16 vCPUs (AMD EPYC).", "Together these used 25 vCPU-minutes.", "Of these, the runs added for a study of the band edges with spin–orbit coupling (methods run: r²SCAN, r²SCAN+SOC) used 18 vCPU-minutes.", "A calculation may also rest on runs that weren't added for it."]}}